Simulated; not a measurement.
{"formula": "NbPt6In", "space_group": "P4/mmm", "property": "optical response and colour of a metal", "method": {"name": "r²SCAN", "program": "dft", "known_error": "In our tests on 21 metals, its reflectance near 633 nm missed the measured one by 4 percentage points in the median, but by 19 to 28 in copper, TiN and AuAl₂, and in an earlier test by 38 in VN."}, "notes": ["The spectrum is that of independent particles, without local fields or spin–orbit coupling. The free electrons' damping isn't calculated, but taken as 0.1 eV. The transitions between bands are smeared by 0.1 eV, and their lifetimes, which would smooth peaks and dips, are left out.", "A reflectance is a flat surface's at normal incidence, and the colour is that of its mirror reflection in daylight. They and ε are means over polarisations. The film is free-standing and has that mean ε, and the sunlight is AM1.5G. The sphere is far smaller than the wavelength, and a value for a range is a mean over photon energy.", "The lowest plasmon is taken as the first energy at which ε₁ rises through zero with an ε₂ under 2, or under 5 if that zero is sharp. The strongest peak of energy loss can lie far higher. Over 8 eV ε₁ often grazes zero, so the plasmon can be many eV wide, and another zero could have counted. Its energy hasn't been tested against measurement."], "values": {"unscreened_plasma_energy_of_free_electrons_eV": 1.96, "least_unscreened_plasma_energy_over_polarisations_eV": 1.85, "polarisation_of_plasmon_and_onset": "along c", "lowest_plasmon_eV": 23.87, "interband_onset_eV": null, "reflectance_percent": {"450 nm": 64, "550 nm": 62, "633 nm": 59, "650 nm": 59}, "permittivity_at_633_nm": {"ε1": 14, "ε2": 37}, "interband_ε2": {"0.5 eV": 17, "0.75 eV": 34, "1 eV": 38, "1.25 eV": 45, "1.5 eV": 42, "2 eV": 38, "3 eV": 23, "5 eV": 7.2}, "colour_CIELAB": {"L*": 83, "a*": 0, "b*": -3, "C*": 3}, "sunlight_absorbed_by_an_opaque_piece_percent": 39, "daylight_through_a_10_nm_film_percent": 10, "width_of_hyperbolic_range_eV": 0.0, "absorption_of_a_small_sphere_in_water_um2_per_um3": {"400 to 700 nm": 7.8, "700 to 1350 nm": 2.3}, "mean_interband_ε2_from_800_to_2500_nm": 37}, "structure": {"cell": {"a": 3.996, "c": 7.98}, "sites": [["Nb", "1a", 0, 0, 0], ["Pt", "1c", 0.5, 0.5, 0], ["Pt", "1d", 0.5, 0.5, 0.5], ["Pt", "4i", 0, 0.5, 0.239], ["In", "1b", 0, 0, 0.5]], "relaxed_in": "r²SCAN", "starting_structure": "a calculated one from the Alexandria database"}, "ground_state": {"method": "r²SCAN", "program": "dft", "energy_above_hull_meV_per_atom": 0, "magnetic_order": "none"}, "notes_on_the_results": {"notes": ["The free electrons' plasma energy is 1.96 eV (1.8 across c and 2.2 along c). The plasmon is given for light polarised along c, where the crystal conducts best. That polarisation's ε₁ first rises through zero at 0.28 eV, but with an ε₂ of 31 that is too damped to count as a plasmon. The lowest zero that is sharp, or has little loss, is the plasmon at 23.87 eV.", "Up to 8 eV, the mean ε₂ of the transitions between bands has a local peak of 45 at 1.3 eV. For light polarised along c, the ε₂ of the transitions between bands is already over 1 at 0.3 eV, the lowest energy that is looked at, so no onset is given. A clear window, in which it stays under 1 just above the plasmon, is looked for only where the plasmon lies under 5 eV.", "The absorption of a small sphere of it in water has no strong, clear peak between 0.5 and 5 eV, but rises to 76 μm² per μm³ by 5 eV. The sphere's plasmon needs ε₁ near −3.5 and a small ε₂.", "From 3.37 eV to 3.61 eV, ε₁ is negative for one polarisation and positive for another. But to count as hyperbolic it has to be larger in size than ε₂ in both, and no such range is 0.05 eV wide. Within that stretch it comes nearest at 3.48 eV, where ε is −6.3 + 17i across c and 1.3 + 19i along c."]}, "run_times": {"this_property": ["r²SCAN single point with independent-particle optics (8 atoms, 486 k-points, 74 empty bands, k·p interpolation between the k-points): 16 min on 4 vCPUs (AMD EPYC)."]}}